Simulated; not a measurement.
{"formula": "HfSnO4", "space_group": "Cmmm", "property": "dielectric response", "method": {"name": "r²SCAN perturbation theory, at 0 K", "program": "dft", "known_error": "In our tests against measurements, in r²SCAN, electronic permittivities under 5, in transition metals' compounds, were typically 10% off (4 crystals), and static ones under 20 were 4% off (85, mostly measured at room temperature)."}, "notes": ["The indices and the reflectance, at normal incidence, hold well below the gap and above the vibrations, and the polarisability is by Clausius and Mossotti's relation. A single permittivity is a mean over directions, and the single index and the reflectance follow from the mean electronic permittivity. The principal indices are listed lowest first, and the birefringence is their spread.", "Tensors have x along a and y in the plane of a and b, and a Born tensor is that of the atom at its site's listed position, with a row for each direction of the field. An element's sites are numbered in the structure's order.", "The listed frequencies are harmonic, at Γ and transverse, with each degenerate set given once. Stability away from Γ wasn't calculated.", "The values leave out spin–orbit coupling.", "The remaining notes are on the crystal's structure and ground state.", "The gap in r²SCAN is typically 20 to 30% too narrow, by our tests."], "caution": "Some of these results are doubtful; see the notes after them.", "structure": {"cell": {"a": 6.779, "b": 6.831, "c": 3.201}, "sites": [["Hf", "2a", 0, 0, 0], ["Sn", "2c", 0.5, 0, 0.5], ["O", "4h", 0.1957, 0, 0.5], ["O", "4i", 0, 0.3062, 0]], "relaxed_in": "r²SCAN", "starting_structure": "a calculated one, made by putting other elements into a structure from the Materials Project or the Crystallography Open Database and relaxing it with the learned potential PET-OMat"}, "values": {"static_permittivity": 16.4, "electronic_permittivity": 4.18, "ionic_permittivity": 12.2, "refractive_index": 2.04, "principal_refractive_indices": [1.993, 2.012, 2.124], "birefringence": 0.131, "reflectance_below_the_gap": 0.118, "electronic_polarisability_Å3_per_formula_unit": 9.1, "static_permittivity_tensor": [[14.2, 0, 0], [0, 17.4, 0], [0, 0, 17.7]], "electronic_permittivity_tensor": [[3.97, 0, 0], [0, 4.05, 0], [0, 0, 4.51]], "born_charges_e": [{"site": "Hf", "mean": 5.34, "tensor": [[4.35, 0, 0], [0, 5.59, 0], [0, 0, 6.09]]}, {"site": "Sn", "mean": 4.46, "tensor": [[4.83, 0, 0], [0, 4.01, 0], [0, 0, 4.54]]}, {"site": "O1", "mean": -2.54, "tensor": [[-3.22, 0, 0], [0, -1.34, 0], [0, 0, -3.08]]}, {"site": "O2", "mean": -2.36, "tensor": [[-1.37, 0, 0], [0, -3.46, 0], [0, 0, -2.24]]}], "infrared_active_frequencies_cm-1": [121, 220, 228, 256, 283, 348, 497, 518, 552], "permittivity_that_each_adds": [0.56, 1.34, 2.84, 0.65, 1.29, 3.74, 0.1, 0.96, 0.78], "other_optical_frequencies_cm-1": [128, 392, 430, 492, 624, 778], "highest_polar_longitudinal_frequency_cm-1": 740}, "ground_state": {"method": "r²SCAN", "program": "dft", "energy_above_hull_meV_per_atom": 26, "magnetic_order": "none"}, "notes_on_the_results": {"notes": ["The k-mesh may be coarse for the vibrations. It wasn't refined further, since a small error in their forces would change the static permittivity by under 4%.", "Of the 12.2 that the ions add to the mean permittivity, 3.74 comes from the vibration at 348 cm⁻¹ (kinetic energy 84% O and 10% Sn), 2.84 from that at 228 cm⁻¹ (54% O and 39% Hf) and 1.34 from that at 220 cm⁻¹ (50% O, 39% Hf and 11% Sn). The lowest vibration that adds 0.1 or more is at 121 cm⁻¹ (48% Sn and 45% Hf), and adds 0.56. The polar vibrations' mean frequency, weighted by what each adds and taken over inverse squares, is 258 cm⁻¹.", "The lowest optical vibration's kinetic energy is 48% Sn and 45% Hf, and the highest one's 100% O.", "The structure's symmetry forbids piezoelectricity."]}, "run_times": {"this_property": ["r²SCAN DFPT Γ-point phonons, permittivity and Born charges with their ground state (6 atoms, 128 k-points, further k-points of its own for the field's response): 26 s on 4 vCPUs (Intel Xeon 6975P-C)."]}}